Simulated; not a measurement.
{"material": "amorphous SiO₂/largely crystalline HfO₂ with an oxide layer of 75% Gd and 25% In", "family": "dipole layers between amorphous silica and largely crystalline hafnia", "design": {"dopant": "Gd", "codopant": "In", "share": 25}, "added_cations_1e14_per_cm2": {"Gd": 5.44, "In": 1.81}, "method": "Learned potentials made this structure. NEP89 quenched the two films, and PET-MAD relaxed them, and then, with every mass set to 25 u, melted the middle of the stack at 5000 K, held it at 3200 K for 4.5 ps, cooled it to 1400 K in 9 ps and then to 100 K, and relaxed it. r²SCAN in VASP at 420 eV (PAW, Γ point, dipole correction) then relaxed it for up to 12 steps, towards 0.12 eV/Å. Atoms tagged 0 stayed where the potentials put them, and those tagged 2 moved as one body. A threshold shift is the vacuum step of a blank, which is the same stack with a layer of HfO₂, less this stack's. The learned potential is poor for open 4f shells, so it melted Y in place of Gd, and only the DFT relaxation tells the two apart. There Gd is trivalent, with its 4f electrons held in the core, so their levels are left out of the gap. Our DFT code has no PAW file of Eu, Gd or Yb with 4f in the core, so VASP calculated these cells. The undoped ones are our DFT code's.", "check_against_measurements": "This method missed its check: for six elements, differences between mean shifts were 0.32 V off, where 0.25 was allowed and predicting no change gives 0.44. That supports a large change's direction, and not its size. The other quantities are unchecked. Measured with Gd alone, in other stacks: about −0.35 V from a cap of unknown dose, though +0.11 V without the gate's silicon overlayer (Caraveo-Frescas et al., Applied Physics Letters, 2012). No measured shift was compared for In.", "limits": "There is no silicon channel, gate metal or fixed charge, and the layer was put at the interface by hand. The potentials have no explicit long-range electrostatics. PET-MAD's energies favour large dipoles more than r²SCAN's do, so it probably exaggerates differences between layers. The slab's free faces can set its gap. The melt's height is fixed by an assumed volume for each oxide, which the added thickness mostly repeats.", "note": "This is one small glass. Its step scatters from glass to glass by 0.6 to 1.2 V, depending on the layer, so only the mean of many is a prediction. A state's shares are of its weight inside VASP's PAW spheres, and another division would give other shares.", "zero_of_the_shifts": "The blank only adds HfO₂ to HfO₂, which should shift nothing, yet its vacuum step lies 0.26 ± 0.05 V from that of the stack with no layer, for an unknown cause. So the zero of these shifts is unsure by about that much, and those from the blank were mostly more negative than the measured ones.", "threshold_shift_of_all_cells_V": {"mean": -0.324, "standard_error": 0.075, "cells": 127, "mean_from_the_stack_with_no_layer": -0.064}, "r2SCAN": {"vacuum_step_hafnia_less_silica_eV": -0.476, "slab_gap_eV": 2.855, "highest_filled_state_shares": {"O": 0.9, "Si": 0.0, "Hf": 0.03, "Gd": 0.06, "In": 0.01}, "lowest_empty_state_shares": {"O": 0.44, "Si": 0.05, "Hf": 0.01, "Gd": 0.04, "In": 0.47}, "threshold_shift_V": -0.32, "largest_force_left_eV_per_angstrom": 0.109, "dopants": {"Gd": {"effective_coordination_number": 5.11, "oxygen_bond_angstrom": 2.283, "share_of_its_oxygens_on_Si": 0.36, "share_of_its_oxygens_on_Hf": 0.72}, "In": {"effective_coordination_number": 3.76, "oxygen_bond_angstrom": 2.054, "share_of_its_oxygens_on_Si": 0.57, "share_of_its_oxygens_on_Hf": 0.29}}, "Si_O_Si_bridges": 41, "oxygens_on_one_Si": 14, "O_O_bonds": 0}, "structure_from_the_learned_potentials": {"cell_angstrom": [10.5, 10.5, 29.0], "elements": "O Si O O Si O O O Si O O O Si Si O O Si O O Si Si Si O O O O O O O Si Si O O Si O Si Si O Si O O O O O O O Si O O Si O Si O Si O Si O O O Si O O O Si O O Si Si O O O O O O Hf O O Hf O Hf O Hf O O Hf O O O O O O Hf O O Hf Hf O O Hf O Hf O O O O O O Hf Hf Hf O Hf O Hf Hf O Hf O O O O Hf O O O Hf Hf O O Hf O O O Hf O O Hf O O O Hf O O O Gd O O Gd Gd O O Gd O O O O O In Gd O O O Gd In", "tags": "11101001111001111000000001101101110011010000100011111010011010010000101122212222121121212211212111112211211111222112112211221221122212111222122111111111111111111111", "positions_angstrom": [[1.418, 9.913, 11.607], [1.785, 10.201, 9.967], [5.888, 6.044, 9.091], [5.727, 4.44, 7.237], [6.004, 8.375, 10.946], [9.86, 3.636, 5.838], [4.069, 10.345, 7.576], [7.459, 7.937, 10.296], [10.404, 7.307, 15.515], [7.018, 3.892, 9.646], [9.192, 10.131, 12.812], [3.89, 1.062, 5.234], [5.192, 7.603, 6.022], [5.667, 1.07, 11.042], [0.703, 6.405, 10.36], [3.046, 6.189, 9.242], [1.61, 6.964, 9.161], [2.062, 2.992, 5.586], [9.553, 6.292, 5.996], [6.739, 4.906, 8.395], [4.602, 10.347, 6.031], [10.162, 10.208, 6.463], [0.714, 2.523, 7.774], [4.682, 3.587, 5.149], [3.867, 2.398, 7.492], [0.551, 3.047, 13.247], [3.738, 5.801, 15.729], [0.279, 1.008, 5.666], [8.946, 2.158, 9.354], [8.517, 8.662, 9.314], [3.622, 2.554, 5.872], [1.728, 8.673, 9.282], [4.515, 1.399, 12.139], [9.768, 3.936, 12.9], [6.201, 0.14, 6.198], [4.479, 6.776, 8.865], [10.191, 9.417, 11.823], [0.814, 1.037, 9.931], [4.22, 1.172, 8.518], [3.179, 0.507, 9.694], [7.399, 4.626, 5.261], [4.439, 8.884, 5.324], [8.222, 4.952, 7.708], [5.248, 6.187, 5.227], [5.443, 1.545, 9.473], [1.017, 6.368, 7.703], [5.783, 4.693, 5.645], [9.318, 7.638, 8.331], [10.389, 7.901, 12.293], [0.735, 6.534, 12.004], [9.176, 5.07, 18.067], [4.116, 4.228, 16.02], [5.181, 3.584, 15.012], [8.778, 4.847, 6.162], [6.074, 10.02, 11.04], [7.301, 9.563, 6.701], [8.658, 9.953, 5.922], [2.246, 6.515, 12.508], [8.918, 7.918, 15.2], [10.303, 7.266, 7.087], [7.002, 1.977, 11.436], [10.142, 0.188, 8.018], [4.367, 7.405, 7.392], [7.998, 2.905, 10.461], [7.586, 9.566, 8.304], [0.325, 8.695, 6.433], [10.347, 1.604, 8.785], [0.586, 2.57, 6.158], [9.0, 3.575, 11.506], [6.732, 8.081, 6.299], [9.591, 9.417, 10.284], [4.748, 7.982, 9.984], [8.796, 9.442, 21.836], [5.297, 6.719, 22.035], [1.798, 8.193, 23.421], [3.124, 8.124, 19.162], [3.539, 1.797, 23.845], [0.044, 0.356, 22.315], [5.29, 4.189, 21.839], [0.044, 5.605, 22.322], [8.489, 7.729, 18.652], [5.299, 8.192, 23.426], [1.746, 5.695, 18.258], [10.234, 5.467, 12.697], [7.045, 0.355, 22.322], [3.741, 0.533, 16.702], [7.043, 1.794, 23.85], [6.37, 0.208, 14.556], [0.047, 9.488, 23.788], [1.795, 6.718, 22.033], [0.015, 0.225, 20.202], [10.416, 6.656, 18.493], [1.793, 1.469, 22.029], [6.1, 9.938, 17.575], [8.791, 2.941, 23.426], [1.763, 9.412, 19.745], [0.111, 3.001, 19.959], [1.507, 0.101, 18.104], [10.467, 1.629, 18.476], [10.214, 2.58, 16.638], [1.791, 2.941, 23.422], [7.05, 9.488, 23.798], [0.205, 8.172, 19.809], [1.823, 2.617, 18.283], [3.546, 7.049, 23.845], [5.471, 7.165, 18.341], [3.547, 0.128, 20.014], [5.117, 4.091, 19.622], [3.46, 1.492, 18.456], [7.157, 1.199, 17.915], [0.043, 1.794, 23.846], [3.545, 5.606, 22.32], [8.796, 6.719, 22.034], [1.852, 4.148, 19.68], [3.626, 6.632, 17.771], [8.794, 1.472, 22.033], [8.825, 4.191, 16.157], [5.479, 2.169, 18.634], [3.549, 9.491, 23.797], [0.048, 7.046, 23.849], [0.014, 5.471, 20.24], [8.852, 4.132, 19.797], [5.302, 9.439, 21.84], [5.295, 1.468, 22.036], [6.97, 4.91, 20.119], [8.798, 8.192, 23.423], [7.044, 5.604, 22.323], [0.356, 7.976, 16.999], [7.113, 10.332, 20.072], [3.544, 0.355, 22.319], [7.034, 4.237, 23.8], [1.801, 9.44, 21.836], [3.654, 9.465, 14.189], [5.291, 2.943, 23.425], [3.508, 2.927, 20.035], [7.498, 2.312, 16.309], [5.06, 9.741, 15.773], [8.785, 4.191, 21.842], [7.048, 7.045, 23.851], [1.791, 4.19, 21.839], [8.91, 9.409, 19.644], [0.036, 4.237, 23.796], [3.54, 4.24, 23.797], [2.809, 3.324, 15.986], [7.527, 8.898, 13.752], [6.078, 8.093, 15.295], [5.977, 7.876, 12.465], [7.201, 7.168, 16.899], [3.382, 7.268, 14.14], [3.638, 5.439, 20.122], [10.211, 5.7, 15.748], [5.258, 9.026, 19.522], [8.643, 3.714, 14.099], [3.53, 8.239, 16.476], [8.412, 2.419, 18.938], [8.995, 0.114, 18.022], [4.473, 4.532, 17.67], [2.884, 0.438, 12.98], [1.87, 9.623, 16.073], [1.224, 7.836, 14.716], [1.598, 0.705, 14.533], [7.222, 5.209, 16.222], [6.706, 2.373, 14.292], [1.157, 2.626, 15.137]]}, "structure_after_r2SCAN": {"cell_angstrom": [10.5, 10.5, 29.0], "elements": "O Si O O Si O O O Si O O O Si Si O O Si O O Si Si Si O O O O O O O Si Si O O Si O Si Si O Si O O O O O O O Si O O Si O Si O Si O Si O O O Si O O O Si O O Si Si O O O O O O Hf O O Hf O Hf O Hf O O Hf O O O O O O Hf O O Hf Hf O O Hf O Hf O O O O O O Hf Hf Hf O Hf O Hf Hf O Hf O O O O Hf O O O Hf Hf O O Hf O O O Hf O O Hf O O O Hf O O O Gd O O Gd Gd O O Gd O O O O O In Gd O O O Gd In", "tags": "11101001111001111000000001101101110011010000100011111010011010010000101122212222121121212211212111112211211111222112112211221221122212111222122111111111111111111111", "positions_angstrom": [[1.479, 9.893, 11.554], [1.802, 10.21, 9.936], [5.896, 6.057, 9.081], [5.727, 4.44, 7.237], [5.984, 8.368, 10.921], [9.86, 3.636, 5.838], [4.069, 10.345, 7.576], [7.48, 7.958, 10.338], [10.668, 7.124, 15.276], [7.038, 3.92, 9.663], [9.33, 10.211, 12.778], [3.89, 1.062, 5.234], [5.192, 7.603, 6.022], [5.768, 1.07, 10.986], [0.67, 6.47, 10.289], [3.05, 6.19, 9.234], [1.629, 6.993, 9.13], [2.062, 2.992, 5.586], [9.553, 6.292, 5.996], [6.739, 4.906, 8.395], [4.602, 10.347, 6.031], [10.162, 10.208, 6.463], [0.714, 2.523, 7.774], [4.682, 3.587, 5.149], [3.867, 2.398, 7.492], [0.82, 3.052, 13.018], [4.042, 5.736, 15.489], [0.279, 1.008, 5.666], [8.926, 2.164, 9.257], [8.534, 8.67, 9.322], [3.622, 2.554, 5.872], [1.767, 8.7, 9.209], [4.642, 1.473, 12.064], [9.991, 3.912, 12.76], [6.201, 0.14, 6.198], [4.479, 6.776, 8.865], [10.292, 9.448, 11.791], [0.812, 1.04, 9.929], [4.22, 1.172, 8.518], [3.187, 0.542, 9.688], [7.399, 4.626, 5.261], [4.439, 8.884, 5.324], [8.222, 4.952, 7.708], [5.248, 6.187, 5.227], [5.499, 1.504, 9.416], [1.017, 6.368, 7.703], [5.783, 4.693, 5.645], [9.318, 7.638, 8.331], [10.424, 7.917, 12.261], [0.833, 6.588, 11.925], [9.474, 5.131, 17.843], [4.443, 4.173, 15.789], [5.513, 3.541, 14.778], [8.778, 4.847, 6.162], [6.106, 10.003, 11.045], [7.301, 9.563, 6.701], [8.658, 9.953, 5.922], [2.393, 6.596, 12.248], [9.168, 7.732, 14.994], [10.303, 7.266, 7.087], [7.125, 1.945, 11.362], [10.142, 0.188, 8.018], [4.367, 7.405, 7.392], [8.07, 2.929, 10.412], [7.586, 9.566, 8.304], [0.325, 8.695, 6.433], [10.347, 1.604, 8.785], [0.586, 2.57, 6.158], [9.15, 3.567, 11.393], [6.732, 8.081, 6.299], [9.626, 9.416, 10.268], [4.756, 8.028, 9.916], [9.154, 9.424, 21.591], [5.654, 6.701, 21.79], [2.155, 8.176, 23.176], [3.409, 8.113, 18.864], [3.896, 1.78, 23.6], [0.401, 0.339, 22.07], [5.648, 4.172, 21.593], [0.401, 5.588, 22.077], [8.79, 7.718, 18.555], [5.656, 8.175, 23.18], [2.06, 5.66, 18.051], [10.391, 5.462, 12.592], [7.402, 0.337, 22.077], [4.066, 0.46, 16.538], [7.4, 1.777, 23.605], [6.581, 0.062, 14.339], [0.404, 9.471, 23.543], [2.152, 6.701, 21.788], [0.373, 0.231, 19.984], [10.748, 6.652, 18.341], [2.151, 1.452, 21.784], [6.425, 9.894, 17.371], [9.148, 2.924, 23.181], [2.118, 9.431, 19.507], [0.438, 3.004, 19.717], [1.792, 0.07, 17.874], [10.81, 1.608, 18.269], [10.524, 2.565, 16.471], [2.149, 2.923, 23.177], [7.408, 9.471, 23.553], [0.56, 8.196, 19.576], [2.164, 2.585, 18.078], [3.904, 7.031, 23.6], [5.747, 7.058, 18.134], [3.886, 0.116, 19.773], [5.46, 4.08, 19.389], [3.818, 1.496, 18.228], [7.492, 1.138, 17.749], [0.401, 1.776, 23.601], [3.902, 5.588, 22.075], [9.153, 6.702, 21.789], [2.198, 4.112, 19.458], [3.912, 6.572, 17.529], [9.151, 1.454, 21.788], [9.084, 4.074, 16.018], [5.827, 2.16, 18.424], [3.906, 9.473, 23.551], [0.406, 7.029, 23.604], [0.353, 5.446, 20.022], [9.192, 4.132, 19.558], [5.66, 9.422, 21.595], [5.652, 1.45, 21.791], [7.316, 4.896, 19.885], [9.155, 8.175, 23.178], [7.401, 5.587, 22.078], [0.579, 7.825, 16.758], [7.475, 10.373, 19.839], [3.901, 0.338, 22.074], [7.392, 4.219, 23.554], [2.158, 9.422, 21.59], [3.855, 9.455, 14.039], [5.648, 2.925, 23.179], [3.858, 2.918, 19.805], [7.816, 2.178, 16.101], [5.322, 9.646, 15.614], [9.143, 4.174, 21.596], [7.406, 7.027, 23.605], [2.149, 4.172, 21.594], [9.267, 9.409, 19.447], [0.394, 4.219, 23.55], [3.897, 4.222, 23.551], [3.166, 3.213, 15.74], [7.742, 8.729, 13.583], [6.359, 7.996, 15.163], [5.848, 7.777, 12.402], [7.539, 7.034, 16.768], [3.76, 7.218, 13.83], [3.979, 5.415, 19.885], [10.498, 5.505, 15.447], [5.596, 8.954, 19.304], [8.916, 3.626, 13.97], [3.828, 8.163, 16.229], [8.748, 2.459, 18.645], [9.338, 0.099, 17.828], [4.757, 4.471, 17.443], [3.062, 0.476, 12.9], [2.093, 9.519, 15.854], [1.481, 7.693, 14.5], [1.766, 0.713, 14.421], [7.465, 5.048, 16.103], [7.002, 2.235, 14.081], [1.42, 2.69, 14.947]]}, "run_times": ["melt and quench of 2 cells with the learned potential PET-MAD, 64 runs (164 atoms): 2,525 to 8,018 s each on 4 vCPUs (AMD EPYC, Intel Xeon).", "r²SCAN relaxation in VASP, 128 runs (164 atoms): 1,011 to 12,956 s each on 16 vCPUs (AMD EPYC, Intel Xeon).", "HSE06 single point in VASP, 4 runs (164 atoms): 1,352 to 2,880 s each on 16 vCPUs (AMD EPYC)."]}